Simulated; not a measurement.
{"formula": "CuAlO2", "space_group": "P6_3/mmc", "property": "electronic permittivity and Born charges", "method": {"name": "HSE06 perturbation theory, with the ions held, on the structure from r²SCAN", "program": "dft", "known_error": "In our tests of HSE06 on 19 crystals without moments, the electronic permittivity was typically 2% from the measured one, and at worst 35% too low."}, "notes": ["The indices and the reflectance, at normal incidence, hold well below the gap and above the vibrations, and the polarisability is by Clausius and Mossotti's relation. A single permittivity is a mean over directions, and the single index and the reflectance follow from the mean electronic permittivity. The principal indices are listed lowest first, and the birefringence is their spread.", "Tensors have x along a and y in the plane of a and b, and a Born tensor is that of the atom at its site's listed position, with a row for each direction of the field.", "The structure's stability wasn't tested in HSE06.", "The remaining notes are on the crystal's structure and ground state.", "r²SCAN puts Cu's and Ag's filled d levels too high, so such a compound's gap is typically 0.8 to 1.5 eV too narrow, and can close."], "values": {"electronic_permittivity": 4.58, "refractive_index": 2.14, "principal_refractive_indices": [1.961, 2.224, 2.224], "birefringence": 0.263, "reflectance_below_the_gap": 0.132, "electronic_polarisability_Å3_per_formula_unit": 5.14, "electronic_permittivity_tensor": [[4.95, 0, 0], [0, 4.95, 0], [0, 0, 3.85]], "born_charges_e": [{"site": "Cu", "mean": 1.03, "tensor": [[0.82, 0, 0], [0, 0.82, 0], [0, 0, 1.46]]}, {"site": "Al", "mean": 3.01, "tensor": [[3.1, 0, 0], [0, 3.1, 0], [0, 0, 2.85]]}, {"site": "O", "mean": -2.02, "tensor": [[-1.96, 0, 0], [0, -1.96, 0], [0, 0, -2.16]]}]}, "measured": ["Measured on CuAlO2 (R-3m): electronic permittivity 3.6 (single crystal, along c, refractive index from interference fringes).", "Measured on CuAlO2 (R-3m): electronic permittivity 5.1 (single crystal, in the basal plane, fit to refractive-index dispersion from interference fringes)."], "structure": {"cell": {"a": 2.845, "c": 11.295}, "sites": [["Cu", "2c", "1/3", "2/3", 0.25], ["Al", "2a", 0, 0, 0], ["O", "4f", "1/3", "2/3", 0.0853]], "relaxed_in": "r²SCAN", "starting_structure": "a measured one from the Crystallography Open Database"}, "ground_state": {"method": "r²SCAN", "program": "dft", "energy_above_hull_meV_per_atom": 0, "magnetic_order": "none"}, "run_times": {"this_property": ["HSE06 single point (8 atoms, 72 k-points): 7 s on 16 vCPUs (AMD EPYC).", "HSE06 DFPT permittivity and Born charges with their ground state (8 atoms, 72 k-points, 576-point k-mesh for the field's response in a reduced basis, 50-point k-mesh for the exact exchange in that response): 2.9 min on 16 vCPUs (AMD EPYC).", "Together these used 48 vCPU-minutes."]}}